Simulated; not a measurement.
{"formula": "KNaOsO4", "space_group": "I-4", "property": "effective masses", "method": {"name": "r²SCAN without spin–orbit coupling or phonons, as the bare bands' conductivity masses, averaged over each edge's carriers at 300 K", "program": "The DFT code and BoltzTraP2 26.3.1"}, "notes": ["A carrier's mass is the harmonic mean over directions.", "The distance to the next band is the least at one k-point, among the states within 0.1 eV of the edge.", "Spin–orbit coupling on its heavy atoms can change the masses markedly.", "Coordinates of k are in the reciprocal axes of the conventional cell.", "The remaining notes are on the crystal's structure and ground state.", "The gap in r²SCAN is typically 20 to 30% too narrow, by our tests."], "caution": "Some of these results are doubtful; see the notes after them.", "structure": {"cell": {"a": 6.008, "c": 7.464}, "sites": [["K", "2a", 0, 0, 0], ["Na", "2b", 0, 0, 0.5], ["Os", "2c", 0, 0.5, 0.25], ["O", "8g", 0.1595, 0.2688, 0.3233]], "relaxed_in": "r²SCAN", "starting_structure": "a calculated one from the Alexandria database"}, "values": {"electron_mass_mₑ": 3.4, "electron_masses_by_direction_mₑ": {"in the ab plane": 2.8, "along c": 5.6}, "electron_density_of_states_mass_mₑ": 3.2, "effective_density_of_conduction_states_at_300_K_per_cm3": 1.4e+20, "conduction_bottom_at": "zone-boundary point k = (0, 0, 1)", "distance_to_the_next_conduction_band_eV": 0.55, "hole_mass_mₑ": 17, "hole_masses_by_direction_mₑ": {"in the ab plane": 21, "along c": 13}, "hole_density_of_states_mass_mₑ": 23, "effective_density_of_valence_states_at_300_K_per_cm3": 2.7e+21, "valence_top_at": "Γ", "distance_to_the_next_valence_band_eV": 1.91}, "ground_state": {"method": "r²SCAN", "program": "dft", "energy_above_hull_meV_per_atom": 98, "magnetic_order": "none"}, "notes_on_the_results": {"notes": ["With spin–orbit coupling the valence top is at a point near k = (0.17, 0.17, 0), so the holes' masses may differ from these.", "The gap of these bands, 1.47 eV, is well under HSE06's with spin–orbit coupling, 2.54, but HSE06 can overstate the gaps of such compounds, so either may be the nearer."], "on_the_method": {"known_error": "We have no test on bands as narrow as its electrons' and holes', whose masses depend strongly on the functional, and whose real carriers often hop as small polarons."}}, "run_times": {"this_property": ["r²SCAN single point with band energies, 2 runs (7 atoms, 4×4×4 k-mesh): 9 s (bands at 1 k-point) and 14 s (bands at 60 k-points) on 4 vCPUs (Intel Xeon).", "r²SCAN single point with band energies, 3 runs (7 atoms, 4×4×4 k-mesh): from 8 s (bands at 297 k-points) to 10 s (bands at 320 k-points) on 16 vCPUs (Intel Xeon), summing to 27 s.", "BoltzTraP2, band interpolation and Boltzmann transport (7 atoms, 3 bands, 317 irreducible k-points): 5 s on 4 vCPUs (AMD EPYC).", "Together these used 9.1 vCPU-minutes."]}}